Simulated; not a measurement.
{"formula": "Ba8MgGa2", "space_group": "Imm2", "property": "magnetic ground state among collinear orders", "method": {"name": "r²SCAN", "program": "dft", "known_error": "On metals with no moment on V to Ni or in an f shell in our tests, it told rightly whether a magnet has a net moment or is an antiferromagnet in 4 of 7, gave moments to 7 of 18 that have no magnetic order, and made weak magnets' moments several times too large. Its competing phases and elements may have used any of our builds. Put on one zero, their energies agreed within 0.13 meV per atom in nine of ten, but about one magnetic run in fifty ended in another state."}, "notes": ["The moments are spins alone, and a site's is that within a sphere whose radius is about 0.4 of its atom's shortest bond.", "A label such as Ba1 counts that element's sites, in the structure's order.", "The polarisation is averaged over about 0.1 eV."], "caution": "Some of these results are doubtful; see the notes after them.", "values": {"magnetic_order": "ferromagnetic", "kind_of_order_is_decided_in_this_method": true, "net_moment_μB_per_formula_unit": 2.24, "magnetisation_T": 0.052, "site_moments_μB": {"Ba1": 0.1, "Ba2": 0.09, "Ba3": 0.05, "Ba4": 0.07, "Ba5": 0.14, "Mg": 0.09, "Ga": -0.14}, "spin_polarisation_at_fermi_level_percent": 51, "list_of_orders": [{"order": "parallel spins", "energy_meV_per_magnetic_atom": 0}, {"order": "spins opposed in none of the Mg–Mg pairs at 6.05 Å and all at 11.25 Å", "energy_meV_per_magnetic_atom": 4.6}, {"order": "parallel spins with another filling of the orbitals", "energy_meV_per_magnetic_atom": 6.8}, {"order": "spins opposed in all of the Mg–Mg pairs at 6.05 Å and half at 11.25 Å", "energy_meV_per_magnetic_atom": 8.4}]}, "structure": {"cell": {"a": 6.054, "b": 20.01, "c": 8.305}, "sites": [["Ba", "2a", 0, 0, 0], ["Ba", "2b", 0, 0.5, 0.2227], ["Ba", "4d", 0, 0.1637, 0.6443], ["Ba", "4d", 0, 0.2101, 0.1007], ["Ba", "4d", 0, 0.3968, 0.7751], ["Mg", "2a", 0, 0, 0.4335], ["Ga", "4d", 0, 0.3411, 0.3888]], "relaxed_in": "r²SCAN", "starting_structure": "a calculated one from the Alexandria database"}, "ground_state": {"method": "r²SCAN", "program": "dft", "energy_above_hull_meV_per_atom": 38}, "notes_on_the_results": {"notes": ["By their coarse meshes of k-points, the list's energies can be several meV off.", "DFT often gives a metal weak moments that the real one lacks, so this one's may not be real.", "This is the lowest state found from seven collinear starts. The list's distances and energies, per magnetic atom, are from rougher runs with fewer k-points, on the structure relaxed from parallel spins. With the two compared states relaxed and with the full k-points, the best other state lies 4.8 meV per magnetic atom higher. The list leaves out the state without moments, which lies at +20. The atoms that count as magnetic here are 3/4 of the Ba, all of the Mg and all of the Ga."]}}